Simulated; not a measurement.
{"material": "amorphous B₄₀H₄₀C₂₀ at 1.297 g/cm³", "family": "covalent amorphous films", "design": {"base": "B", "second": "H", "second_percent": 40, "third": "C", "third_percent": 20, "fourth": null, "fourth_percent": 0, "packing": 62}, "nominal_atomic_percent": {"B": 40.0, "C": 20.0, "H": 40.0}, "method": "One cell of this glass, which learned potentials quenched from the melt and DFT then relaxed. One cell's values scatter about the glass's. Springs hindered gas molecules from forming while it was hot, and where there is Si they also hinder any O from bonding to C or H. The density is an input. So fast a quench leaves far more dangling bonds than a real film has, and the composition may really crystallise or unmix. VASP then calculated the cells in r²SCAN+rVV10 at one k-point, without spin. A cell counts as relaxed if no force is over 0.15 eV/Å. A learned potential proposes how the ions follow a strain or a field, and directions in which it slides are pinned. That can leave one cell's modulus a fifth too high. The moduli are Voigt's averages, an upper bound. Neighbours are counted within 0.4 Å of the sum of their covalent radii but not across four-membered rings, and their means are over the atoms other than hydrogen. The mean bond length averages each kind of bond's median, and leaves out bonds to hydrogen. The formation energy is from the elements' crystals and molecules, whose runs had their own cutoff and k-meshes, with no correction. The electrons' responses are plain r²SCAN's. The spectrum is of independent electrons on a finer mesh, with the empty bands raised by HSE06's shift. The index is at 633 nm, from ε∞ in a finite field, with that spectrum's dispersion. A defect's absorption can pull a cell's index below √ε∞.", "check_against_measurements": {"summary": "Against measurements on deposited films, at their measured densities, this method's mean error, and its root-mean-square error in a change, were: Young's modulus 15% high and 31% (9 cases, and 4 with no value); index 31% high and 76% (10 cases, and 7 with no value); dielectric constant κ 4% low and 23% (13 cases, and 1 with no value). Over amorphous materials of all sorts, they were 1% high and 2% for 50 bond lengths, and 1% high and 13% for 53 coordination numbers. The index did no better than predicting no change. No formation energy or thermal conductivity was compared.", "properties": {"Young's modulus": {"bar": "missed, with an error in a change of 31%, against a bar of 22% and 143% for predicting no change", "least_change_taken_as_resolved": "37%"}, "dielectric constant κ": {"bar": "missed, with an error in a change of 23%, against a bar of 15% and 40% for predicting no change", "least_change_taken_as_resolved": "27%"}, "mean bond length": {"bar": "missed, with an error in a change of 2.7% among films, against a bar of 2% and 22% for predicting no change", "least_change_taken_as_resolved": "4%"}, "mean coordination number": {"bar": "missed, with an error in a change of 13% (15% among films), against a bar of 10% and 69% for predicting no change", "least_change_taken_as_resolved": "17%"}}, "failed": {"refractive index": "an error in a change of 76%, against a bar of 3.5% and 18% for predicting no change"}}, "atoms_in_the_cell": {"B": 56, "C": 28, "H": 56}, "density_g_per_cm3": 1.297, "youngs_modulus_gpa": 54.303, "mean_coordination": 4.917, "mean_bond_length_angstrom": 1.716, "formation_energy_ev_per_atom": 0.034, "pressure_gpa": -0.953, "static_dielectric_constant": 5.29, "refractive_index": 2.035, "bulk_modulus_gpa": 36.08, "shear_modulus_gpa": 21.736, "electronic_dielectric_constant": 4.525, "hse06_gap_between_levels_at_gamma_ev": 1.102, "failures": [], "structure_from_the_learned_potential": {"cubic_cell_side_angstrom": 10.852, "positions_angstrom": {"B": [[10.717, 0.509, 0.486], [3.205, 3.238, 4.516], [8.904, 7.427, 2.664], [8.84, 0.456, 0.64], [1.516, 5.395, 3.212], [1.373, 4.1, 9.108], [1.753, 5.32, 6.083], [8.991, 3.85, 8.072], [2.051, 7.133, 3.804], [3.267, 6.026, 3.081], [0.87, 6.257, 4.738], [1.722, 3.591, 3.726], [10.38, 3.877, 9.048], [0.27, 3.162, 10.316], [9.507, 10.539, 10.116], [2.634, 1.246, 5.995], [2.694, 3.525, 0.823], [1.057, 9.948, 1.019], [3.538, 5.949, 5.947], [3.015, 9.18, 2.449], [0.652, 4.564, 4.642], [3.344, 9.894, 10.548], [9.947, 10.096, 3.198], [0.157, 9.73, 10.421], [2.277, 1.848, 0.446], [1.788, 3.543, 5.537], [1.097, 2.908, 1.231], [2.226, 7.009, 5.537], [4.188, 5.043, 4.478], [3.315, 4.25, 6.034], [2.568, 1.521, 9.453], [9.547, 8.769, 10.339], [3.642, 6.919, 4.512], [3.049, 10.619, 8.035], [10.818, 8.443, 0.85], [2.932, 4.406, 10.12], [8.902, 8.396, 1.042], [2.405, 0.619, 1.572], [8.882, 3.799, 5.234], [8.85, 9.986, 1.824], [3.086, 4.35, 3.143], [1.643, 2.5, 8.049], [9.649, 0.648, 2.163], [1.25, 5.772, 10.054], [6.502, 3.12, 8.246], [7.858, 2.066, 3.572], [3.507, 2.735, 10.334], [10.611, 4.934, 10.571], [2.459, 9.751, 4.216], [2.995, 3.31, 8.664], [2.536, 0.624, 3.831], [0.405, 0.073, 2.314], [8.192, 9.735, 0.2], [0.092, 5.432, 8.919], [1.374, 4.372, 0.138], [0.524, 9.175, 2.523]], "C": [[7.583, 3.227, 4.582], [7.666, 7.646, 3.631], [8.024, 7.427, 5.096], [10.338, 2.725, 3.409], [9.291, 1.886, 3.018], [1.454, 1.103, 2.879], [4.325, 9.11, 3.304], [5.375, 4.098, 7.737], [10.18, 3.77, 4.386], [7.711, 3.735, 9.014], [6.422, 7.639, 8.59], [2.717, 10.04, 1.136], [0.635, 1.852, 0.164], [1.965, 8.308, 6.41], [3.991, 3.54, 7.369], [9.826, 8.708, 2.325], [6.496, 1.574, 7.902], [3.437, 1.644, 4.686], [2.476, 9.58, 5.806], [2.806, 10.661, 6.602], [1.489, 2.265, 6.494], [6.67, 1.109, 3.189], [6.505, 4.644, 1.236], [3.129, 0.066, 9.405], [4.542, 8.18, 4.288], [0.908, 2.576, 2.842], [9.188, 4.269, 6.634], [1.794, 8.611, 3.246]], "H": [[7.229, 4.021, 3.899], [10.667, 6.796, 4.845], [4.455, 1.259, 4.753], [6.083, 1.331, 6.92], [6.024, 5.102, 2.099], [8.26, 7.352, 1.328], [6.78, 0.538, 2.27], [9.341, 0.191, 9.053], [8.388, 6.412, 5.264], [4.186, 2.514, 7.018], [5.371, 7.684, 8.304], [8.087, 1.364, 0.534], [9.439, 6.366, 2.594], [6.591, 0.381, 4.012], [1.253, 1.541, 8.795], [4.179, 6.301, 6.886], [3.695, 5.315, 10.077], [7.258, 8.651, 3.501], [6.494, 7.404, 9.652], [5.706, 1.618, 3.149], [10.591, 6.283, 8.172], [7.54, 4.767, 9.336], [0.879, 8.457, 6.479], [9.418, 8.01, 9.442], [0.47, 7.377, 0.836], [6.896, 8.603, 8.409], [5.836, 1.079, 8.631], [5.36, 4.919, 4.371], [7.59, 4.708, 1.333], [3.45, 3.862, 1.858], [3.763, 6.366, 2.053], [6.929, 6.871, 8.005], [7.477, 1.108, 7.996], [6.86, 6.962, 3.356], [1.273, 5.413, 7.155], [0.853, 5.473, 2.23], [6.181, 5.16, 0.332], [4.648, 2.428, 10.478], [0.533, 1.773, 6.263], [9.944, 5.056, 6.603], [3.912, 8.868, 10.293], [5.376, 8.35, 4.963], [2.307, 8.208, 7.443], [5.283, 4.99, 8.358], [6.739, 3.058, 5.25], [5.872, 4.47, 6.818], [5.054, 9.909, 3.189], [6.208, 3.597, 1.172], [1.856, 6.781, 10.117], [0.878, 9.6, 9.491], [7.061, 9.672, 10.714], [9.776, 10.11, 4.366], [8.803, 8.112, 5.434], [9.77, 5.294, 0.477], [7.961, 3.149, 9.902], [7.159, 7.565, 5.748]]}}, "structure_relaxed_by_dft": {"cubic_cell_side_angstrom": 10.852, "positions_angstrom": {"B": [[10.601, 0.63, 0.439], [3.3, 3.33, 4.332], [9.04, 7.414, 2.753], [8.738, 0.577, 0.834], [1.564, 5.484, 3.095], [1.269, 4.166, 8.866], [1.93, 5.418, 5.956], [8.591, 3.311, 8.387], [2.147, 7.221, 3.677], [3.372, 6.11, 2.906], [1.001, 6.36, 4.644], [1.814, 3.667, 3.594], [10.359, 4.072, 8.609], [0.102, 3.294, 10.016], [9.262, 10.671, 10.228], [2.781, 1.338, 5.782], [2.469, 3.656, 0.629], [0.988, 10.085, 0.886], [3.713, 6.003, 5.792], [3.009, 9.266, 2.207], [0.766, 4.704, 4.594], [3.296, 10.027, 10.402], [10.066, 10.16, 3.229], [0.004, 9.846, 10.369], [2.118, 1.949, 0.241], [1.91, 3.608, 5.371], [0.972, 2.944, 1.172], [2.407, 7.093, 5.406], [4.29, 5.089, 4.294], [3.438, 4.327, 5.896], [2.563, 1.615, 9.328], [9.354, 8.921, 10.369], [3.765, 7.011, 4.317], [2.957, 10.731, 7.864], [10.727, 8.54, 0.771], [2.744, 4.488, 9.901], [8.882, 8.476, 1.135], [2.326, 0.772, 1.382], [9.315, 3.59, 5.696], [8.801, 10.077, 1.992], [3.104, 4.485, 2.943], [1.485, 2.38, 7.824], [9.632, 0.726, 2.277], [1.17, 5.92, 9.801], [6.23, 2.713, 8.328], [8.117, 1.975, 4.134], [3.366, 2.863, 10.204], [10.427, 5.137, 10.159], [2.727, 9.825, 4.003], [2.844, 3.274, 8.479], [2.68, 0.714, 3.663], [0.451, 0.131, 2.291], [8.065, 9.814, 0.375], [0.123, 5.625, 8.578], [1.141, 4.5, 10.728], [0.571, 9.238, 2.486]], "C": [[7.922, 3.259, 5.038], [7.825, 7.567, 3.764], [8.168, 7.306, 5.236], [10.452, 2.762, 3.525], [9.396, 1.904, 3.269], [1.52, 1.175, 2.784], [4.351, 9.226, 3.029], [5.327, 3.897, 7.829], [10.417, 3.747, 4.611], [7.449, 3.018, 9.303], [6.301, 7.322, 9.034], [2.669, 10.171, 0.962], [0.426, 2.014, 0.028], [2.171, 8.408, 6.25], [3.946, 3.521, 7.255], [9.887, 8.718, 2.34], [6.147, 1.234, 7.828], [3.579, 1.747, 4.469], [2.659, 9.676, 5.601], [2.898, 10.772, 6.401], [1.59, 2.302, 6.242], [7.034, 0.855, 4.084], [6.536, 4.643, 1.35], [3.016, 0.146, 9.239], [4.587, 8.339, 4.073], [0.927, 2.66, 2.778], [9.304, 3.866, 7.27], [1.864, 8.652, 3.084]], "H": [[7.733, 4.042, 4.282], [10.807, 6.918, 4.776], [4.6, 1.382, 4.589], [5.496, 1.048, 6.971], [6.227, 5.24, 2.206], [8.262, 7.425, 1.408], [7.376, 10.766, 3.626], [8.964, 0.311, 9.185], [8.634, 6.322, 5.352], [4.077, 2.485, 6.879], [5.271, 7.077, 8.776], [7.987, 1.498, 0.805], [9.59, 6.375, 2.546], [6.583, 0.613, 5.051], [0.684, 1.649, 8.334], [4.411, 6.373, 6.691], [3.521, 5.386, 9.825], [7.382, 8.57, 3.676], [6.426, 7.281, 10.117], [6.218, 1.232, 3.448], [10.617, 6.395, 7.747], [7.333, 3.927, 9.912], [1.081, 8.532, 6.37], [9.116, 8.187, 9.47], [0.358, 7.466, 0.688], [6.537, 8.33, 8.688], [5.748, 0.625, 8.654], [5.463, 4.924, 4.159], [7.621, 4.691, 1.236], [3.294, 4.037, 1.614], [3.843, 6.469, 1.868], [6.98, 6.61, 8.559], [7.14, 0.815, 7.622], [7.024, 6.875, 3.473], [1.494, 5.48, 7.037], [0.871, 5.541, 2.127], [6.045, 5.032, 0.455], [4.524, 2.669, 10.439], [0.705, 1.751, 5.882], [8.788, 4.853, 7.198], [4.002, 9.078, 10.164], [5.419, 8.585, 4.738], [2.556, 8.335, 7.279], [5.241, 4.679, 8.593], [7.065, 3.218, 5.713], [5.941, 4.389, 7.048], [5.087, 10.019, 2.874], [6.23, 3.606, 1.504], [1.786, 6.916, 9.972], [0.609, 9.711, 9.356], [6.912, 9.735, 0.104], [9.956, 10.13, 4.411], [8.876, 8.04, 5.633], [9.545, 5.526, 0.009], [7.684, 2.189, 9.975], [7.268, 7.328, 5.861]]}}, "run_times": ["melt and quenches on learned NEPs in LAMMPS, and an anneal on PET-MAD-S 1.6, 6 runs (140 atoms): 6,742 to 9,539 s each on 4 vCPUs (AMD EPYC).", "r²SCAN+rVV10 relaxation in VASP, 5 runs (140 atoms): 1,078 to 2,784 s each on 16 vCPUs (AMD EPYC, Intel Xeon).", "r²SCAN response to a field in VASP, 4 runs (140 atoms): 802 to 2,466 s each on 16 vCPUs (AMD EPYC, Intel Xeon).", "r²SCAN+rVV10 force constants in VASP, with no result: 543 s on 16 vCPUs (AMD EPYC).", "r²SCAN+rVV10 elastic constants in VASP, 5 runs (140 atoms): 840 to 2,565 s each on 16 vCPUs (AMD EPYC, Intel Xeon).", "HSE06 levels in VASP, 4 runs (140 atoms): 80 to 612 s each on 16 vCPUs (AMD EPYC).", "r²SCAN optical spectrum in VASP, 4 runs (140 atoms): 316 to 710 s each on 16 vCPUs (AMD EPYC, Intel Xeon).", "r²SCAN+rVV10 force constants in VASP, 3 runs (140 atoms): 940 to 1,123 s each on 16 vCPUs (AMD EPYC).", "a step, with no result: 8,116 s on 16 vCPUs (AMD EPYC)."]}